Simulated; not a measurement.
{"formula": "Sr3CaHf4O12", "space_group": "Pm", "property": "Raman spectrum", "method": {"name": "harmonic modes at Γ, from force constants, Born charges and Raman tensors by perturbation theory in r²SCAN, with Placzek's formula for a powder's areas at 532 nm and 300 K, off resonance", "program": "The DFT code, with our own scripts for the modes, their symmetries and their areas", "known_error": "In our tests on 40 insulators, half of 110 measured Raman lines were met within 1.4%, and nine in ten within 7%; the line of largest area was the one that is measured strongest in 8 of 10 crystals (whose spectra we took from memory), and no efficiency was set against a measured one."}, "notes": ["Strongest means of largest area. Widths aren't calculated, and a narrow line may stand taller.", "Only a few kinds of bond are examined in naming a mode's motion, so it may also stretch others.", "Polar modes are given at their transverse frequencies, with only the Raman area that is scattered within about 15 cm⁻¹ of those. Their longitudinal and oblique waves scatter at other frequencies, and are left out of the lines, the total and the shares.", "Stability away from Γ wasn't calculated.", "The values leave out spin–orbit coupling.", "The remaining notes are on the crystal's structure and ground state.", "The gap in r²SCAN is typically 20 to 30% too narrow, by our tests."], "caution": "Some of these results are doubtful; see the notes after them.", "structure": {"cell": {"a": 5.718, "b": 8.121, "c": 5.782, "beta": 90.16}, "sites": [["Sr", "1a", 0, 0, 0], ["Sr", "1a", 0.4846, 0, 0.507], ["Sr", "1b", 0.4981, 0.5, 0.4436], ["Ca", "1b", 0.9856, 0.5, 0.9306], ["Hf", "2c", 0.4928, 0.2525, 0.9738], ["Hf", "2c", 0.9938, 0.2519, 0.4712], ["O", "1a", 0.5635, 0, 0.9655], ["O", "1a", 0.9202, 0, 0.4485], ["O", "1b", 0.0655, 0.5, 0.5124], ["O", "1b", 0.3994, 0.5, 0.9856], ["O", "2c", 0.2092, 0.2093, 0.757], ["O", "2c", 0.2846, 0.2158, 0.2631], ["O", "2c", 0.7085, 0.2872, 0.6882], ["O", "2c", 0.7877, 0.3009, 0.1794]], "relaxed_in": "r²SCAN", "starting_structure": "a calculated one from the Materials Project"}, "values": {"lines_allowed_by_symmetry": 57, "strongest_line_cm-1": 424, "strongest_line_percent_of_area": 14, "strongest_line_efficiency_1e-9_per_cm_per_sr": 18, "total_efficiency_1e-9_per_cm_per_sr": 130, "lines": [{"frequency_cm-1": 88, "symmetry": "A″", "area_percent_of_strongest": "<1", "kinetic_energy_and_motion": "Hf 67%, Sr 16%"}, {"frequency_cm-1": 94, "symmetry": "A″", "area_percent_of_strongest": "<1", "kinetic_energy_and_motion": "Hf 80%, O 17%"}, {"frequency_cm-1": 95, "symmetry": "A′", "area_percent_of_strongest": "<1", "kinetic_energy_and_motion": "Sr 68%, Hf 23%"}, {"frequency_cm-1": 100, "symmetry": "A′", "area_percent_of_strongest": 3, "kinetic_energy_and_motion": "Sr 38%, Hf 29%, O 20%"}, {"frequency_cm-1": 108, "symmetry": "A′", "area_percent_of_strongest": 11, "kinetic_energy_and_motion": "O 55%, Sr 35%"}, {"frequency_cm-1": 111, "symmetry": "A′", "area_percent_of_strongest": 3, "kinetic_energy_and_motion": "Sr 73%"}, {"frequency_cm-1": 112, "symmetry": "A″", "area_percent_of_strongest": "<1", "kinetic_energy_and_motion": "Hf 93%"}, {"frequency_cm-1": 116, "symmetry": "A″", "area_percent_of_strongest": 3, "kinetic_energy_and_motion": "Sr 42%, Hf 32%, Ca 18%"}, {"frequency_cm-1": 132, "symmetry": "A″", "area_percent_of_strongest": 3, "kinetic_energy_and_motion": "Sr 60%, Hf 17%, O 16%"}, {"frequency_cm-1": 133, "symmetry": "A′", "area_percent_of_strongest": 10, "kinetic_energy_and_motion": "Sr 78%"}, {"frequency_cm-1": 141, "symmetry": "A″", "area_percent_of_strongest": 12, "kinetic_energy_and_motion": "Sr 75%, Ca 17%"}, {"frequency_cm-1": 142, "symmetry": "A′", "area_percent_of_strongest": 2, "kinetic_energy_and_motion": "Sr 72%"}, {"frequency_cm-1": 150, "symmetry": "A′", "area_percent_of_strongest": 4, "kinetic_energy_and_motion": "Sr 53%, Hf 23%"}, {"frequency_cm-1": 159, "symmetry": "A″", "area_percent_of_strongest": 32, "kinetic_energy_and_motion": "O 95%"}, {"frequency_cm-1": 162, "symmetry": "A′", "area_percent_of_strongest": 83, "kinetic_energy_and_motion": "Sr 35%, O 34%, Ca 22%"}, {"frequency_cm-1": 165, "symmetry": "A′", "area_percent_of_strongest": 22, "kinetic_energy_and_motion": "O 56%, Hf 23%"}, {"frequency_cm-1": 171, "symmetry": "A′", "area_percent_of_strongest": 3, "kinetic_energy_and_motion": "Hf 53%, Ca 23%, O 15%"}, {"frequency_cm-1": 174, "symmetry": "A″", "area_percent_of_strongest": 1, "kinetic_energy_and_motion": "Sr 59%, Ca 19%, O 15%"}, {"frequency_cm-1": 189, "symmetry": "A′", "area_percent_of_strongest": 9, "kinetic_energy_and_motion": "Hf 57%, O 28%"}, {"frequency_cm-1": 193, "symmetry": "A″", "area_percent_of_strongest": 8, "kinetic_energy_and_motion": "Hf 60%, O 29%"}, {"frequency_cm-1": 198, "symmetry": "A′", "area_percent_of_strongest": 55, "kinetic_energy_and_motion": "O 41%, Sr 28%, Ca 18%"}, {"frequency_cm-1": 202, "symmetry": "A″", "area_percent_of_strongest": 4, "kinetic_energy_and_motion": "O 56%, Hf 42%"}, {"frequency_cm-1": 206, "symmetry": "A′", "area_percent_of_strongest": 7, "kinetic_energy_and_motion": "O 47%, Hf 32%"}, {"frequency_cm-1": 214, "symmetry": "A″", "area_percent_of_strongest": 1, "kinetic_energy_and_motion": "Hf 55%, O 42%"}, {"frequency_cm-1": 220, "symmetry": "A′", "area_percent_of_strongest": 2, "kinetic_energy_and_motion": "O 62%, Hf 21%"}, {"frequency_cm-1": 226, "symmetry": "A″", "area_percent_of_strongest": 1, "kinetic_energy_and_motion": "O 48%, Hf 40%"}, {"frequency_cm-1": 237, "symmetry": "A′", "area_percent_of_strongest": 2, "kinetic_energy_and_motion": "O 50%, Hf 43%"}, {"frequency_cm-1": 242, "symmetry": "A′", "area_percent_of_strongest": 3, "kinetic_energy_and_motion": "O 73%"}, {"frequency_cm-1": 247, "symmetry": "A′", "area_percent_of_strongest": 5, "kinetic_energy_and_motion": "Hf 38%, O 37%, Ca 17%"}, {"frequency_cm-1": 272, "symmetry": "A′", "area_percent_of_strongest": 24, "kinetic_energy_and_motion": "O 96%"}, {"frequency_cm-1": 281, "symmetry": "A″", "area_percent_of_strongest": 2, "kinetic_energy_and_motion": "O 78%, Hf 19%"}, {"frequency_cm-1": 286, "symmetry": "A″", "area_percent_of_strongest": "<1", "kinetic_energy_and_motion": "O 79%, Hf 18%"}, {"frequency_cm-1": 297, "symmetry": "A′", "area_percent_of_strongest": 3, "kinetic_energy_and_motion": "O 81%"}, {"frequency_cm-1": 299, "symmetry": "A′", "area_percent_of_strongest": 49, "kinetic_energy_and_motion": "O 97%"}, {"frequency_cm-1": 306, "symmetry": "A″", "area_percent_of_strongest": 4, "kinetic_energy_and_motion": "O 94%"}, {"frequency_cm-1": 319, "symmetry": "A′", "area_percent_of_strongest": 5, "kinetic_energy_and_motion": "O 79%, Hf 18%"}, {"frequency_cm-1": 332, "symmetry": "A″", "area_percent_of_strongest": 14, "kinetic_energy_and_motion": "O 94%"}, {"frequency_cm-1": 338, "symmetry": "A′", "area_percent_of_strongest": 2, "kinetic_energy_and_motion": "O 98%"}, {"frequency_cm-1": 352, "symmetry": "A′", "area_percent_of_strongest": 2, "kinetic_energy_and_motion": "O 85%"}, {"frequency_cm-1": 368, "symmetry": "A′", "area_percent_of_strongest": 3, "kinetic_energy_and_motion": "O 83%"}, {"frequency_cm-1": 407, "symmetry": "A′", "area_percent_of_strongest": 20, "kinetic_energy_and_motion": "O 98%"}, {"frequency_cm-1": 419, "symmetry": "A″", "area_percent_of_strongest": 20, "kinetic_energy_and_motion": "O 99%"}, {"frequency_cm-1": 424, "symmetry": "A′", "area_percent_of_strongest": 100, "kinetic_energy_and_motion": "O 98%"}, {"frequency_cm-1": 445, "symmetry": "A′", "area_percent_of_strongest": 11, "kinetic_energy_and_motion": "O 86%"}, {"frequency_cm-1": 454, "symmetry": "A′", "area_percent_of_strongest": 37, "kinetic_energy_and_motion": "O 100%"}, {"frequency_cm-1": 493, "symmetry": "A″", "area_percent_of_strongest": "<1", "kinetic_energy_and_motion": "O 99%; stretches Hf–O"}, {"frequency_cm-1": 503, "symmetry": "A″", "area_percent_of_strongest": "<1", "kinetic_energy_and_motion": "O 99%; stretches Hf–O"}, {"frequency_cm-1": 517, "symmetry": "A′", "area_percent_of_strongest": "<1", "kinetic_energy_and_motion": "O 99%; stretches Hf–O"}, {"frequency_cm-1": 521, "symmetry": "A″", "area_percent_of_strongest": 1, "kinetic_energy_and_motion": "O 99%; stretches Hf–O"}, {"frequency_cm-1": 528, "symmetry": "A″", "area_percent_of_strongest": "<1", "kinetic_energy_and_motion": "O 99%; stretches Hf–O"}, {"frequency_cm-1": 539, "symmetry": "A′", "area_percent_of_strongest": 2, "kinetic_energy_and_motion": "O 99%; stretches Hf–O"}, {"frequency_cm-1": 579, "symmetry": "A″", "area_percent_of_strongest": 61, "kinetic_energy_and_motion": "O 100%; stretches Hf–O"}, {"frequency_cm-1": 588, "symmetry": "A″", "area_percent_of_strongest": 50, "kinetic_energy_and_motion": "O 100%; stretches Hf–O"}, {"frequency_cm-1": 589, "symmetry": "A′", "area_percent_of_strongest": 36, "kinetic_energy_and_motion": "O 100%; stretches Hf–O"}, {"frequency_cm-1": 742, "symmetry": "A″", "area_percent_of_strongest": "<1", "kinetic_energy_and_motion": "O 99%; stretches Hf–O"}, {"frequency_cm-1": 782, "symmetry": "A′", "area_percent_of_strongest": "<1", "kinetic_energy_and_motion": "O 100%; stretches Hf–O"}, {"frequency_cm-1": 808, "symmetry": "A″", "area_percent_of_strongest": "<1", "kinetic_energy_and_motion": "O 100%; stretches Hf–O"}], "optical_modes_by_where_symmetry_allows_them": {"Raman and infrared": "32A′ + 25A″"}, "mean_electronic_permittivity": 4.08}, "ground_state": {"method": "r²SCAN", "program": "dft", "energy_above_hull_meV_per_atom": 8, "magnetic_order": "none"}, "notes_on_the_results": {"notes": ["The line at 162 cm⁻¹ is 83% as strong as the strongest, so a small error could make them change places.", "In the vibration at 424 cm⁻¹, with the largest move of an atom taken as 0.1 Å, the first-order changes of length include −0.02 to +0.02 Å for Hf–O (2.07 to 2.10 Å long, and changing most at 2.09), −0.08 to +0.07 Å for Ca–O (2.39 to 2.73 Å long, and changing most at 2.39) and −0.10 to +0.07 Å for Sr–O (2.50 to 2.92 Å long, and changing most at 2.51).", "For the three strongest lines, the sites with at least 15% of the kinetic energy are: O8 (22%) and O7 (21%) in the A′ line at 424 cm⁻¹; Ca (22%), Sr2 (20%) and O5 (15%) in the A′ line at 162 cm⁻¹; O5 (37%) and O8 (30%) in the A″ line at 579 cm⁻¹. An element's sites are numbered in the structure's order."]}, "run_times": {"this_property": ["r²SCAN DFPT Γ-point phonons, permittivity and Born charges with their ground state (20 atoms, 36 k-points, further k-points of its own for the field's response): 1.8 min on 16 vCPUs (Intel Xeon).", "r²SCAN DFPT Raman tensors and χ⁽²⁾ with their ground state (20 atoms, 18 k-points, 100-point k-mesh for the density and further k-points of its own for the field's response): 6.2 min on 16 vCPUs (AMD EPYC).", "Together these used 2.1 vCPU-hours."]}}